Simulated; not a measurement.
{"formula": "Zn(NH3)CO3", "space_group": "Pna2_1", "property": "infrared spectrum", "method": {"name": "r²SCAN+rVV10, from the harmonic vibrations at Γ and the Born charges, with the response to a field in r²SCAN", "program": "dft", "known_error": "In our tests of r²SCAN on 200 measured infrared and Raman lines of 41 crystals, half of the frequencies were within 1.6% and nine in ten within 7%, soft ones worst, but no intensity was compared with a measurement."}, "notes": ["By symmetry, the optical modes are 27A2, seen in Raman spectra alone; and 26A1 + 26B1 + 26B2, seen in both Raman and infrared spectra.", "Only a few kinds of bond are examined in naming a mode's motion, so it may also stretch others.", "The lines are at their harmonic, transverse frequencies. Stability away from Γ wasn't calculated. Intensities are areas, averaged over directions and for a mole of the formula as it's written. A relative one has the largest as 100, and is null where symmetry forbids the line. Brackets give the direction of the field that is absorbed. Only the main shares of the kinetic energy are given.", "Harmonic stretches of bonds to H lie several per cent above the real ones.", "The remaining notes are on the crystal's structure and ground state.", "The gap in r²SCAN+rVV10 is typically 20 to 30% too narrow, by our tests."], "caution": "Some of these results are doubtful; see the notes after them.", "values": {"infrared_active_lines": 78, "strongest_line_cm-1": 1410, "its_intensity_km_per_mol": 956, "total_intensity_km_per_mol": 4889, "highest_polar_longitudinal_frequency_cm-1": 3499, "lines": [{"frequency_cm-1": 45, "symmetry": "A2", "relative_intensity": null, "raman_active": true, "kinetic_energy": "Zn 52%, O 28%"}, {"frequency_cm-1": 49, "symmetry": "A1 (∥ c)", "relative_intensity": 0, "raman_active": true, "kinetic_energy": "Zn 54%, O 29%"}, {"frequency_cm-1": 70, "symmetry": "B2 (∥ b)", "relative_intensity": 0, "raman_active": true, "kinetic_energy": "Zn 53%, O 35%"}, {"frequency_cm-1": 70, "symmetry": "B1 (∥ a)", "relative_intensity": 0, "raman_active": true, "kinetic_energy": "Zn 47%, O 32%"}, {"frequency_cm-1": 77, "symmetry": "A1 (∥ c)", "relative_intensity": 0, "raman_active": true, "kinetic_energy": "Zn 56%, O 30%"}, {"frequency_cm-1": 78, "symmetry": "B1 (∥ a)", "relative_intensity": 0, "raman_active": true, "kinetic_energy": "Zn 38%, O 36%"}, {"frequency_cm-1": 81, "symmetry": "A2", "relative_intensity": null, "raman_active": true, "kinetic_energy": "O 49%, Zn 27%"}, {"frequency_cm-1": 94, "symmetry": "A2", "relative_intensity": null, "raman_active": true, "kinetic_energy": "O 55%, Zn 19%"}, {"frequency_cm-1": 102, "symmetry": "B2 (∥ b)", "relative_intensity": 0, "raman_active": true, "kinetic_energy": "Zn 57%, O 36%"}, {"frequency_cm-1": 121, "symmetry": "B2 (∥ b)", "relative_intensity": 2, "raman_active": true, "kinetic_energy": "O 74%", "motion": "turns CO₃ groups"}, {"frequency_cm-1": 122, "symmetry": "A1 (∥ c)", "relative_intensity": 2, "raman_active": true, "kinetic_energy": "O 78%"}, {"frequency_cm-1": 129, "symmetry": "A2", "relative_intensity": null, "raman_active": true, "kinetic_energy": "Zn 57%, O 37%"}, {"frequency_cm-1": 135, "symmetry": "B1 (∥ a)", "relative_intensity": 0, "raman_active": true, "kinetic_energy": "O 61%, Zn 29%"}, {"frequency_cm-1": 136, "symmetry": "A1 (∥ c)", "relative_intensity": 0, "raman_active": true, "kinetic_energy": "O 64%"}, {"frequency_cm-1": 137, "symmetry": "B2 (∥ b)", "relative_intensity": 0, "raman_active": true, "kinetic_energy": "O 47%, Zn 22%, N 19%"}, {"frequency_cm-1": 146, "symmetry": "A2", "relative_intensity": null, "raman_active": true, "kinetic_energy": "O 41%, Zn 34%, N 17%"}, {"frequency_cm-1": 151, "symmetry": "B1 (∥ a)", "relative_intensity": 0, "raman_active": true, "kinetic_energy": "O 78%", "motion": "turns CO₃ groups"}, {"frequency_cm-1": 155, "symmetry": "A1 (∥ c)", "relative_intensity": 1, "raman_active": true, "kinetic_energy": "N 42%, O 27%, Zn 16%"}, {"frequency_cm-1": 162, "symmetry": "A2", "relative_intensity": null, "raman_active": true, "kinetic_energy": "N 43%, Zn 31%, H 18%", "motion": "shifts NH₃ groups"}, {"frequency_cm-1": 164, "symmetry": "B2 (∥ b)", "relative_intensity": 0, "raman_active": true, "kinetic_energy": "N 38%, O 31%, H 16%"}, {"frequency_cm-1": 178, "symmetry": "A1 (∥ c)", "relative_intensity": 0, "raman_active": true, "kinetic_energy": "O 64%, N 18%", "motion": "turns CO₃ groups"}, {"frequency_cm-1": 184, "symmetry": "B1 (∥ a)", "relative_intensity": 0, "raman_active": true, "kinetic_energy": "N 49%, Zn 23%, H 23%", "motion": "shifts NH₃ groups"}, {"frequency_cm-1": 187, "symmetry": "B2 (∥ b)", "relative_intensity": 4, "raman_active": true, "kinetic_energy": "N 44%, O 30%", "motion": "shifts NH₃ groups"}, {"frequency_cm-1": 196, "symmetry": "A2", "relative_intensity": null, "raman_active": true, "kinetic_energy": "O 78%", "motion": "turns CO₃ groups"}, {"frequency_cm-1": 197, "symmetry": "B1 (∥ a)", "relative_intensity": 0, "raman_active": true, "kinetic_energy": "O 34%, N 32%, Zn 19%"}, {"frequency_cm-1": 205, "symmetry": "A1 (∥ c)", "relative_intensity": 1, "raman_active": true, "kinetic_energy": "N 60%, H 21%", "motion": "shifts NH₃ groups"}, {"frequency_cm-1": 206, "symmetry": "B1 (∥ a)", "relative_intensity": 2, "raman_active": true, "kinetic_energy": "O 47%, N 34%"}, {"frequency_cm-1": 218, "symmetry": "A2", "relative_intensity": null, "raman_active": true, "kinetic_energy": "N 48%, O 32%, H 17%", "motion": "shifts NH₃ groups"}, {"frequency_cm-1": 221, "symmetry": "B2 (∥ b)", "relative_intensity": 0, "raman_active": true, "kinetic_energy": "O 44%, N 34%"}, {"frequency_cm-1": 273, "symmetry": "A1 (∥ c)", "relative_intensity": 0, "raman_active": true, "kinetic_energy": "H 69%", "motion": "turns NH₃ groups"}, {"frequency_cm-1": 276, "symmetry": "B2 (∥ b)", "relative_intensity": 0, "raman_active": true, "kinetic_energy": "H 92%", "motion": "turns NH₃ groups"}, {"frequency_cm-1": 277, "symmetry": "B1 (∥ a)", "relative_intensity": 0, "raman_active": true, "kinetic_energy": "H 92%", "motion": "turns NH₃ groups"}, {"frequency_cm-1": 280, "symmetry": "A2", "relative_intensity": null, "raman_active": true, "kinetic_energy": "H 88%", "motion": "turns NH₃ groups"}, {"frequency_cm-1": 290, "symmetry": "B2 (∥ b)", "relative_intensity": 9, "raman_active": true, "kinetic_energy": "O 59%, Zn 25%", "motion": "shifts CO₃ groups"}, {"frequency_cm-1": 291, "symmetry": "A1 (∥ c)", "relative_intensity": 9, "raman_active": true, "kinetic_energy": "O 44%, Zn 25%, H 21%"}, {"frequency_cm-1": 318, "symmetry": "B1 (∥ a)", "relative_intensity": 11, "raman_active": true, "kinetic_energy": "O 56%, Zn 30%"}, {"frequency_cm-1": 319, "symmetry": "A2", "relative_intensity": null, "raman_active": true, "kinetic_energy": "O 64%", "motion": "shifts CO₃ groups"}, {"frequency_cm-1": 321, "symmetry": "B2 (∥ b)", "relative_intensity": 2, "raman_active": true, "kinetic_energy": "O 73%", "motion": "shifts CO₃ groups"}, {"frequency_cm-1": 331, "symmetry": "A1 (∥ c)", "relative_intensity": 0, "raman_active": true, "kinetic_energy": "O 57%, Zn 26%"}, {"frequency_cm-1": 332, "symmetry": "A2", "relative_intensity": null, "raman_active": true, "kinetic_energy": "O 66%, Zn 17%", "motion": "shifts CO₃ groups"}, {"frequency_cm-1": 335, "symmetry": "B1 (∥ a)", "relative_intensity": 2, "raman_active": true, "kinetic_energy": "O 70%", "motion": "shifts CO₃ groups"}, {"frequency_cm-1": 378, "symmetry": "A1 (∥ c)", "relative_intensity": 2, "raman_active": true, "kinetic_energy": "O 86%", "motion": "turns CO₃ groups"}, {"frequency_cm-1": 381, "symmetry": "B1 (∥ a)", "relative_intensity": 0, "raman_active": true, "kinetic_energy": "O 80%", "motion": "turns CO₃ groups"}, {"frequency_cm-1": 381, "symmetry": "A2", "relative_intensity": null, "raman_active": true, "kinetic_energy": "O 74%, Zn 21%", "motion": "turns CO₃ groups"}, {"frequency_cm-1": 393, "symmetry": "B2 (∥ b)", "relative_intensity": 0, "raman_active": true, "kinetic_energy": "O 70%, Zn 24%", "motion": "turns CO₃ groups"}, {"frequency_cm-1": 452, "symmetry": "A1 (∥ c)", "relative_intensity": 0, "raman_active": true, "kinetic_energy": "N 67%, Zn 17%, H 16%", "motion": "shifts NH₃ groups"}, {"frequency_cm-1": 453, "symmetry": "A2", "relative_intensity": null, "raman_active": true, "kinetic_energy": "N 64%, Zn 19%", "motion": "shifts NH₃ groups"}, {"frequency_cm-1": 454, "symmetry": "B1 (∥ a)", "relative_intensity": 0, "raman_active": true, "kinetic_energy": "N 67%, Zn 18%", "motion": "shifts NH₃ groups"}, {"frequency_cm-1": 457, "symmetry": "B2 (∥ b)", "relative_intensity": 0, "raman_active": true, "kinetic_energy": "N 67%, Zn 17%", "motion": "shifts NH₃ groups"}, {"frequency_cm-1": 664, "symmetry": "B1 (∥ a)", "relative_intensity": 10, "raman_active": true, "kinetic_energy": "H 85%", "motion": "turns NH₃ groups"}, {"frequency_cm-1": 673, "symmetry": "B2 (∥ b)", "relative_intensity": 4, "raman_active": true, "kinetic_energy": "H 86%", "motion": "turns NH₃ groups"}, {"frequency_cm-1": 685, "symmetry": "A1 (∥ c)", "relative_intensity": 5, "raman_active": true, "kinetic_energy": "H 84%", "motion": "turns NH₃ groups"}, {"frequency_cm-1": 705, "symmetry": "A2", "relative_intensity": null, "raman_active": true, "kinetic_energy": "H 78%", "motion": "turns NH₃ groups"}, {"frequency_cm-1": 717, "symmetry": "A1 (∥ c)", "relative_intensity": 5, "raman_active": true, "kinetic_energy": "H 57%, O 31%", "motion": "turns NH₃ groups"}, {"frequency_cm-1": 729, "symmetry": "A2", "relative_intensity": null, "raman_active": true, "kinetic_energy": "H 66%, O 21%", "motion": "turns NH₃ groups"}, {"frequency_cm-1": 737, "symmetry": "B2 (∥ b)", "relative_intensity": 2, "raman_active": true, "kinetic_energy": "O 61%, H 31%", "motion": "bends CO₃ groups"}, {"frequency_cm-1": 742, "symmetry": "B2 (∥ b)", "relative_intensity": 2, "raman_active": true, "kinetic_energy": "O 84%", "motion": "bends CO₃ groups"}, {"frequency_cm-1": 743, "symmetry": "A2", "relative_intensity": null, "raman_active": true, "kinetic_energy": "O 79%", "motion": "bends CO₃ groups"}, {"frequency_cm-1": 746, "symmetry": "A1 (∥ c)", "relative_intensity": 2, "raman_active": true, "kinetic_energy": "O 62%, H 30%", "motion": "bends CO₃ groups"}, {"frequency_cm-1": 746, "symmetry": "B1 (∥ a)", "relative_intensity": 0, "raman_active": true, "kinetic_energy": "O 87%", "motion": "bends CO₃ groups"}, {"frequency_cm-1": 750, "symmetry": "A1 (∥ c)", "relative_intensity": 0, "raman_active": true, "kinetic_energy": "O 90%", "motion": "bends CO₃ groups"}, {"frequency_cm-1": 754, "symmetry": "B1 (∥ a)", "relative_intensity": 2, "raman_active": true, "kinetic_energy": "O 89%", "motion": "bends CO₃ groups"}, {"frequency_cm-1": 758, "symmetry": "A2", "relative_intensity": null, "raman_active": true, "kinetic_energy": "O 76%, H 16%", "motion": "bends CO₃ groups"}, {"frequency_cm-1": 762, "symmetry": "B2 (∥ b)", "relative_intensity": 0, "raman_active": true, "kinetic_energy": "H 51%, O 38%", "motion": "turns NH₃ groups"}, {"frequency_cm-1": 763, "symmetry": "B1 (∥ a)", "relative_intensity": 0, "raman_active": true, "kinetic_energy": "H 83%", "motion": "turns NH₃ groups"}, {"frequency_cm-1": 837, "symmetry": "A1 (∥ c)", "relative_intensity": 5, "raman_active": true, "kinetic_energy": "C 78%, O 22%", "motion": "bends CO₃ groups"}, {"frequency_cm-1": 839, "symmetry": "B1 (∥ a)", "relative_intensity": 0, "raman_active": true, "kinetic_energy": "C 77%, O 23%", "motion": "bends CO₃ groups"}, {"frequency_cm-1": 839, "symmetry": "B2 (∥ b)", "relative_intensity": 0, "raman_active": true, "kinetic_energy": "C 77%, O 23%", "motion": "bends CO₃ groups"}, {"frequency_cm-1": 840, "symmetry": "A2", "relative_intensity": null, "raman_active": true, "kinetic_energy": "C 76%, O 22%", "motion": "bends CO₃ groups"}, {"frequency_cm-1": 1095, "symmetry": "A2", "relative_intensity": null, "raman_active": true, "kinetic_energy": "O 99%", "motion": "stretches C–O symmetrically"}, {"frequency_cm-1": 1096, "symmetry": "B1 (∥ a)", "relative_intensity": 0, "raman_active": true, "kinetic_energy": "O 100%", "motion": "stretches C–O symmetrically"}, {"frequency_cm-1": 1105, "symmetry": "B2 (∥ b)", "relative_intensity": 0, "raman_active": true, "kinetic_energy": "O 99%", "motion": "stretches C–O symmetrically"}, {"frequency_cm-1": 1106, "symmetry": "A1 (∥ c)", "relative_intensity": 0, "raman_active": true, "kinetic_energy": "O 99%", "motion": "stretches C–O symmetrically"}, {"frequency_cm-1": 1270, "symmetry": "A1 (∥ c)", "relative_intensity": 11, "raman_active": true, "kinetic_energy": "H 85%, N 15%", "motion": "bends NH₃ groups"}, {"frequency_cm-1": 1271, "symmetry": "A2", "relative_intensity": null, "raman_active": true, "kinetic_energy": "H 84%, N 15%", "motion": "bends NH₃ groups"}, {"frequency_cm-1": 1286, "symmetry": "B1 (∥ a)", "relative_intensity": 9, "raman_active": true, "kinetic_energy": "H 83%", "motion": "bends NH₃ groups"}, {"frequency_cm-1": 1286, "symmetry": "B2 (∥ b)", "relative_intensity": 22, "raman_active": true, "kinetic_energy": "H 84%", "motion": "bends NH₃ groups"}, {"frequency_cm-1": 1410, "symmetry": "B1 (∥ a)", "relative_intensity": 100, "raman_active": true, "kinetic_energy": "C 71%, O 25%", "motion": "stretches C–O antisymmetrically"}, {"frequency_cm-1": 1432, "symmetry": "A1 (∥ c)", "relative_intensity": 9, "raman_active": true, "kinetic_energy": "C 72%, O 26%", "motion": "stretches C–O antisymmetrically"}, {"frequency_cm-1": 1454, "symmetry": "B2 (∥ b)", "relative_intensity": 91, "raman_active": true, "kinetic_energy": "C 70%, O 25%", "motion": "stretches C–O antisymmetrically"}, {"frequency_cm-1": 1468, "symmetry": "A2", "relative_intensity": null, "raman_active": true, "kinetic_energy": "C 72%, O 27%", "motion": "stretches C–O antisymmetrically"}, {"frequency_cm-1": 1473, "symmetry": "A1 (∥ c)", "relative_intensity": 25, "raman_active": true, "kinetic_energy": "C 72%, O 26%", "motion": "stretches C–O antisymmetrically"}, {"frequency_cm-1": 1522, "symmetry": "B2 (∥ b)", "relative_intensity": 9, "raman_active": true, "kinetic_energy": "C 70%, O 28%", "motion": "stretches C–O antisymmetrically"}, {"frequency_cm-1": 1526, "symmetry": "A2", "relative_intensity": null, "raman_active": true, "kinetic_energy": "C 69%, O 27%", "motion": "stretches C–O antisymmetrically"}, {"frequency_cm-1": 1539, "symmetry": "B1 (∥ a)", "relative_intensity": 24, "raman_active": true, "kinetic_energy": "C 71%, O 29%", "motion": "stretches C–O antisymmetrically"}, {"frequency_cm-1": 1633, "symmetry": "B1 (∥ a)", "relative_intensity": 0, "raman_active": true, "kinetic_energy": "H 94%", "motion": "bends NH₃ groups"}, {"frequency_cm-1": 1633, "symmetry": "A1 (∥ c)", "relative_intensity": 0, "raman_active": true, "kinetic_energy": "H 94%", "motion": "bends NH₃ groups"}, {"frequency_cm-1": 1636, "symmetry": "B2 (∥ b)", "relative_intensity": 5, "raman_active": true, "kinetic_energy": "H 92%", "motion": "bends NH₃ groups"}, {"frequency_cm-1": 1639, "symmetry": "A2", "relative_intensity": null, "raman_active": true, "kinetic_energy": "H 91%", "motion": "bends NH₃ groups"}, {"frequency_cm-1": 1670, "symmetry": "B2 (∥ b)", "relative_intensity": 1, "raman_active": true, "kinetic_energy": "H 95%", "motion": "bends NH₃ groups"}, {"frequency_cm-1": 1670, "symmetry": "A1 (∥ c)", "relative_intensity": 1, "raman_active": true, "kinetic_energy": "H 95%", "motion": "bends NH₃ groups"}, {"frequency_cm-1": 1671, "symmetry": "A2", "relative_intensity": null, "raman_active": true, "kinetic_energy": "H 95%", "motion": "bends NH₃ groups"}, {"frequency_cm-1": 1674, "symmetry": "B1 (∥ a)", "relative_intensity": 0, "raman_active": true, "kinetic_energy": "H 95%", "motion": "bends NH₃ groups"}, {"frequency_cm-1": 3363, "symmetry": "B2 (∥ b)", "relative_intensity": 4, "raman_active": true, "kinetic_energy": "H 97%", "motion": "stretches N–H symmetrically"}, {"frequency_cm-1": 3364, "symmetry": "B1 (∥ a)", "relative_intensity": 1, "raman_active": true, "kinetic_energy": "H 97%", "motion": "stretches N–H symmetrically"}, {"frequency_cm-1": 3368, "symmetry": "A1 (∥ c)", "relative_intensity": 16, "raman_active": true, "kinetic_energy": "H 97%", "motion": "stretches N–H symmetrically"}, {"frequency_cm-1": 3370, "symmetry": "A2", "relative_intensity": null, "raman_active": true, "kinetic_energy": "H 97%", "motion": "stretches N–H symmetrically"}, {"frequency_cm-1": 3441, "symmetry": "A1 (∥ c)", "relative_intensity": 6, "raman_active": true, "kinetic_energy": "H 92%", "motion": "stretches N–H antisymmetrically"}, {"frequency_cm-1": 3442, "symmetry": "A2", "relative_intensity": null, "raman_active": true, "kinetic_energy": "H 92%", "motion": "stretches N–H antisymmetrically"}, {"frequency_cm-1": 3444, "symmetry": "B2 (∥ b)", "relative_intensity": 48, "raman_active": true, "kinetic_energy": "H 92%", "motion": "stretches N–H antisymmetrically"}, {"frequency_cm-1": 3447, "symmetry": "B1 (∥ a)", "relative_intensity": 5, "raman_active": true, "kinetic_energy": "H 92%", "motion": "stretches N–H antisymmetrically"}, {"frequency_cm-1": 3490, "symmetry": "A1 (∥ c)", "relative_intensity": 13, "raman_active": true, "kinetic_energy": "H 92%", "motion": "stretches N–H antisymmetrically"}, {"frequency_cm-1": 3491, "symmetry": "A2", "relative_intensity": null, "raman_active": true, "kinetic_energy": "H 92%", "motion": "stretches N–H antisymmetrically"}, {"frequency_cm-1": 3493, "symmetry": "B1 (∥ a)", "relative_intensity": 17, "raman_active": true, "kinetic_energy": "H 92%", "motion": "stretches N–H antisymmetrically"}, {"frequency_cm-1": 3496, "symmetry": "B2 (∥ b)", "relative_intensity": 1, "raman_active": true, "kinetic_energy": "H 92%", "motion": "stretches N–H antisymmetrically"}]}, "structure": {"cell": {"a": 9.197, "b": 7.543, "c": 5.256}, "sites": [["Zn", "4a", 0.1425, 0.1826, 0], ["C", "4a", 0.122, 0.8617, 0.2579], ["O", "4a", -0.0148, 0.8935, 0.2242], ["O", "4a", 0.1606, 0.7189, 0.3733], ["O", "4a", 0.2181, 0.9688, 0.1746], ["N", "4a", 0.0606, 0.3456, 0.2606], ["H", "4a", 0.0447, 0.6303, 0.7114], ["H", "4a", 0.0611, 0.2818, 0.4321], ["H", "4a", 0.1099, 0.4656, 0.2863]], "relaxed_in": "r²SCAN+rVV10", "starting_structure": "a calculated one from the Materials Project"}, "ground_state": {"method": "r²SCAN+rVV10", "program": "dft", "energy_above_hull_meV_per_atom": 3, "magnetic_order": "none"}, "notes_on_the_results": {"notes": ["The second strongest line, at 1454 cm⁻¹, is 91% as strong as the strongest, so a small error could make them change places.", "The Born charges, as means over directions and each element's atoms, are 1.99 for Zn, 2.11 for C, −1.46 for O, −0.83 for N and 0.37 for H. A line's dipole needn't follow from the mean Born charges, since their principal values run from 0.27 to 3.18 for C and from −2.66 to −0.55 for O.", "The remaining notes are on the crystal's structure and ground state.", "The crystal's relaxation moved far from the starting structure."]}, "run_times": {"this_property": ["r²SCAN+rVV10 finite-difference Γ-point phonons with their ground state (36 atoms, 45 k-points): 9.4 min on 16 vCPUs (Intel Xeon).", "r²SCAN DFPT permittivity and Born charges with their ground state (36 atoms, 45 k-points, further k-points of its own for the field's response): 19 s on 16 vCPUs (Intel Xeon).", "Together these used 2.6 vCPU-hours."]}}